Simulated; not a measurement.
{"formula": "CeYTe3", "space_group": "Cmcm", "property": "magnetic ground state among collinear orders", "method": {"name": "r²SCAN+rVV10", "program": "dft", "known_error": "On compounds of Ce, Yb and the actinides in our tests, it told rightly whether a magnet has a net moment or is an antiferromagnet in 29 of 41, and gave moments to 30 of 43 that have no magnetic order. Its competing phases and elements may have used any of our builds. Put on one zero, their energies agreed within 0.13 meV per atom in nine of ten, but about one magnetic run in fifty ended in another state."}, "notes": ["The moments are spins alone, and a site's is that within a sphere whose radius is about 0.4 of its atom's shortest bond.", "The values with spin–orbit coupling rest on a further run, with no atom moved and the spins started along c. All the others leave it out. A small change in Ce's spin doesn't show that the coupling matters little.", "r²SCAN leaves the 4f electron of trivalent Ce at the Fermi level, which can make an insulator a metal. A partly filled 4f shell has several states in r²SCAN, and a calculation can end in one that is up to 0.1 eV per atom above the lowest.", "Beside the open 4f shell of trivalent Ce, Eu or Yb, the gap in r²SCAN+rVV10 usually opens at the 4f levels, and was 4 to 8 times too narrow in our tests on five oxides.", "With spin–orbit coupling a gap in r²SCAN+rVV10 is usually too narrow, so it needn't be nearer the real one than the gap without.", "The moment on Ce is the spin alone, without the orbital moment, which opposes the spin and is usually larger."], "caution": "Some of these results are doubtful; see the notes after them.", "structure": {"cell": {"a": 4.329, "b": 14.207, "c": 10.812}, "sites": [["Ce", "4c", 0, 0.2494, 0.25], ["Y", "4a", 0, 0, 0], ["Te", "4c", 0, 0.9112, 0.25], ["Te", "8f", 0, 0.3545, 0.5638]], "relaxed_in": "r²SCAN+rVV10", "starting_structure": "a calculated one from the Open Quantum Materials Database"}, "values": {"magnetic_order": "antiferromagnetic", "kind_of_order_is_decided_in_this_method": false, "net_moment_μB_per_formula_unit": 0.0, "site_moments_μB": {"Ce": [1.03, -1.03]}, "with_spin_orbit": {"sizes_of_spin_moments_μB": {"Ce": 1.02}}, "without_it_on_the_same_k_points": {"sizes_of_spin_moments_μB": {"Ce": 1.03}}, "list_of_orders_from_another_structure_or_filling": [{"order": "spins opposed in all of the Ce–Ce pairs at 4.31 Å, half at 5.82 Å and half at 7.43 Å", "energy_meV_per_magnetic_atom": -121}, {"order": "parallel spins", "energy_meV_per_magnetic_atom": 0}, {"order": "spins opposed in none of the Ce–Ce pairs at 4.31 Å, half at 5.82 Å and none at 7.43 Å", "energy_meV_per_magnetic_atom": 0.2}, {"order": "spins opposed in none of the Ce–Ce pairs at 4.31 Å, all at 5.82 Å and all at 7.43 Å", "energy_meV_per_magnetic_atom": 0.2}, {"order": "the ground state's order (spins opposed in none of the Ce–Ce pairs at 4.31 Å, all at 5.82 Å and none at 7.43 Å)", "energy_meV_per_magnetic_atom": 0.5}]}, "ground_state": {"method": "r²SCAN+rVV10", "program": "dft", "energy_above_hull_meV_per_atom": 12}, "notes_on_the_results": {"notes": ["By their coarse meshes of k-points, the list's energies can be several meV off.", "The magnetic order is undecided, since the lowest states are too close to rank with confidence. One of them has a net moment of 1.0 μB per formula unit, and the values are for another. Spins are parallel out to 4.33 Å, and opposed in all of the Ce–Ce pairs at 5.82 Å and in none at 7.43 Å. The spins form alternating (001) layers, 5.4 Å apart.", "This is the lowest state found from eight collinear starts. The list's distances and energies, per Ce, are from rougher runs with fewer k-points, on the structure to which parallel spins first relaxed. With the two compared states relaxed and with the full k-points, this state lies 0.1 meV per Ce below parallel spins. The order that is lowest in the list ends 2.4 meV per Ce above this one. The gap depends on the order: in r²SCAN+rVV10 and on the same k-points, another state, with a net moment of 1.0 μB per formula unit, has a gap that is 0.07 eV narrower. The list leaves out further states, from +0.4 up. In the list, the states at 0, +0.2 and +0.5 are metals.", "Parallel spins gain 125 meV per Ce by a distortion that changes the crystal's symmetry, to which an opposed order led, and the comparison allows for that. Much of that gain may come from another filling of the f orbitals, and not from the atoms' moves.", "A distortion to a lower symmetry shifts atoms by up to 0.02 Å, which is averaged out in the structure that is given.", "The list is from before parallel spins gained 125 meV per Ce, so its differences hold much of that gain, and aren't couplings of the spins."]}}